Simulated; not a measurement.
{"formula": "LiSrTa2O6F", "space_group": "Imma", "property": "refractive index and optical absorption", "method": {"name": "r²SCAN by independent particles, moved to HSE06's gap, without excitons, local fields, phonons or spin–orbit coupling", "program": "dft", "known_error": "In our tests on 54 crystals with direct gaps over 1.2 eV, it missed the refractive index measured below the gap by 3% on average, while Abbe numbers were about a quarter too high, and absorption near the edge was often only half the measured."}, "notes": ["The onsets share the error of HSE06's gap. In our tests on 35 oxides of early transition metals to which it gave over 4 eV, HSE06's gap was always wider than the measured one, mostly an edge of absorption, by 1.0 eV on average.", "Coordinates of k are in the reciprocal axes of the conventional cell.", "The remaining notes are on the crystal's structure and ground state.", "In a wide-gap oxide of Ti, V, Nb, Ta, Mo or W, the gap in r²SCAN is typically 0 to 15% below the measured edge of absorption, by our tests."], "caution": "Some of these results are doubtful; see the notes after them.", "structure": {"cell": {"a": 7.352, "b": 7.449, "c": 10.438}, "sites": [["Li", "4c", 0.25, 0.25, 0.25], ["Sr", "4a", 0, 0, 0], ["Ta", "4b", 0, 0, 0.5], ["Ta", "4d", 0.25, 0.25, 0.75], ["O", "4e", 0, 0.25, 0.4384], ["O", "4e", 0, 0.25, 0.8212], ["O", "16j", 0.1941, 0.0603, 0.6244], ["F", "4e", 0, 0.25, 0.1502]], "relaxed_in": "r²SCAN", "starting_structure": "a calculated one from the Materials Project"}, "values": {"refractive_index_at_long_wavelengths": 1.96, "electronic_permittivity": 3.83, "refractive_index_at_589_nm": 2.0, "refractive_index_at_589_nm_by_polarisation": {"along a": 1.97, "along b": 2.03, "along c": 2.0}, "birefringence_at_long_wavelengths": 0.05, "birefringence_at_589_nm": 0.057, "abbe_number": 31, "onset_of_direct_absorption_at_1_per_μm_eV": 5.66, "onset_above_band_gap_eV": 0.38, "onset_of_direct_absorption_at_10_per_μm_eV": 5.84, "direct_absorption_at_589_nm_per_μm": 0, "efficiency_of_an_ideal_solar_cell_0.5_μm_thick_by_direct_absorption_percent": 0.0}, "ground_state": {"method": "r²SCAN", "program": "dft", "energy_above_hull_meV_per_atom": 30, "magnetic_order": "none"}, "notes_on_the_results": {"notes": ["Every transition is moved up by 1.08 eV, which makes the least direct gap 5.62 eV, as in HSE06. The band gap in HSE06 is 5.29 eV, and without phonons nothing is absorbed between the two.", "The transition across r²SCAN's least direct gap, at the zone-boundary point k = (0, 0.5, 0.5), is weak: its Kane energy 2|p|²/m is 0.27 eV, as a mean over polarisations (0.34 along a, 0.07 along b and 0.38 along c). That is summed over the 2 transitions within about 0.03 eV of the lowest. The first transition at that point whose mean Kane energy is 1 eV or more lies 0.27 eV higher.", "The polarisations' onsets lie close together: their spread, from where one reaches 1 per μm to where all do, is 0.02 eV.", "Up to 13 eV, the mean ε₂, smoothed by 0.1 eV, has peaks of 10 at 6.6 eV, 2.4 at 8.6 eV and 3.7 at 11.8 eV.", "Spin–orbit coupling, which is left out, narrows the least direct gap by 0.17 eV, and may move the onsets by as much."]}, "run_times": {"this_property": ["HSE06 single point with band energies (22 atoms, 16 k-points, bands at 7 k-points): 31 s on 16 vCPUs (Intel Xeon).", "r²SCAN single point with independent-particle optics (22 atoms, 4×4×4 k-mesh, 175 bands, k·p interpolation between the k-points): 3.2 min on 4 vCPUs (Intel Xeon).", "r²SCAN single point with independent-particle optics (22 atoms, 4×4×4 k-mesh, 1 k-point for the optics, 71 empty bands): 35 s on 4 vCPUs (Intel Xeon).", "Together these used 23 vCPU-minutes."]}}